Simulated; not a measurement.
{"formula": "GeSi2As3", "space_group": "C2/m", "property": "orbital make-up of the electronic states", "method": {"name": "r²SCAN+rVV10, with Löwdin's projections of the states", "program": "our DFT code", "known_error": "In our tests on 61 crystals, our DFT code and VASP agreed within 0.05 eV on a centre and 1 point on a share nine times in ten, but another choice of orbitals often changes a share by 10 to 60% of itself, and typically moves a centre by 0.1 eV, or by 0.3 for an early metal's d and 0.7 for a metal's p."}, "notes": ["Our DFT code projects the states on free atoms' orbitals, made orthogonal by Löwdin's method, and our own script averages over energy, so counts and shares are approximate.", "A shell's centre is the mean energy of the middle 80% of its filled states, over all its element's atoms, and its marks are the means around their 10% and 90% points. Its count includes its share of the bonds, so a formally empty shell has one too.", "Energies are from the valence-band top, and states are counted down to −17 eV. A shell may have gaps between its marks, so its centre is a mean and needn't be a level. Weight in a distant band can pull a mark far out, and the centre too.", "The shares of the highest filled and the lowest empty state are means over any states that are degenerate with them. Those within 0.3 eV can differ, since a flatter band nearby can outweigh that state.", "The rest of the states lies in shells that aren't named, such as most elements' outer s, or in no orbital, as between the atoms."], "caution": "The crystal's structure or ground state is in some doubt; see the notes after the results.", "structure": {"cell": {"a": 16.259, "b": 3.701, "c": 9.627, "beta": 106.33}, "sites": [["Ge", "4i", 0.2391, 0, 0.296], ["Si", "4i", 0.1294, 0, 0.4166], ["Si", "4i", 0.4334, 0, 0.9124], ["As", "4i", 0.1498, 0, 0.0443], ["As", "4i", 0.1599, 0, 0.6723], ["As", "4i", 0.4617, 0, 0.6795]], "relaxed_in": "r²SCAN+rVV10", "starting_structure": "a calculated one from the Open Quantum Materials Database"}, "values": {"filled_shells": {"Ge 4s": {"electrons_per_atom": 1.3, "centre_eV": -9.31, "lower_mark_eV": -13.3, "upper_mark_eV": -4.8}, "Ge 4p": {"electrons_per_atom": 2.6, "centre_eV": null, "lower_mark_eV": null, "upper_mark_eV": -1.4}, "Si 3p": {"electrons_per_atom": 2.5, "centre_eV": null, "lower_mark_eV": null, "upper_mark_eV": -1.7}, "As 4s": {"electrons_per_atom": 1.7, "centre_eV": -10.63, "lower_mark_eV": -13.2, "upper_mark_eV": -3.9}, "As 4p": {"electrons_per_atom": 3.4, "centre_eV": -3.28, "lower_mark_eV": -7.5, "upper_mark_eV": -1.3}}, "shares_within_0.3_eV_of_the_valence_band_top_percent": {"As 4p": 59, "Ge 4p": 16, "Si 3p": 9, "As 4s": 9, "Ge 4s": 1, "the rest": 5}, "shares_within_0.3_eV_of_the_conduction_band_bottom_percent": {"As 4p": 35, "Si 3p": 23, "Ge 4s": 9, "Ge 4p": 9, "As 4s": 8, "the rest": 17}, "shares_of_the_highest_filled_state_percent": {"As 4p": 61, "Ge 4p": 17, "As 4s": 9, "Si 3p": 7, "Ge 4s": 1, "the rest": 5}, "shares_of_the_lowest_empty_state_percent": {"As 4p": 36, "Si 3p": 27, "As 4s": 10, "Ge 4p": 7, "Ge 4s": 6, "the rest": 14}}, "ground_state": {"method": "r²SCAN+rVV10", "program": "our DFT code", "energy_above_hull_meV_per_atom": 8, "magnetic_order": "none"}, "notes_on_the_results": {"notes": ["Part of Ge 4p lies far down, among the s bands, which pull its lower mark down to −11.4 eV, and can pull its centre too, which comes out at −4.45 eV, so neither is given as a value.", "Part of Si 3p lies far down, among the s bands, which pull its lower mark down to −11.5 eV, and can pull its centre too, which comes out at −4.66 eV, so neither is given as a value.", "The remaining notes are on the crystal's structure and ground state.", "The crystal lies 8 meV per atom above another structure of this formula, one from OQMD in space group C2/m too but with its atoms arranged differently.", "At its size, the gap in r²SCAN+rVV10 is typically 20 to 40% too narrow, by our tests, and can be under half the real one."]}, "run_times": {"this_property": ["Our DFT code, r²SCAN+rVV10 single point with density of states (12 atoms, 147 k-points, 1,350-point k-mesh for the density of states): 42 s on 16 vCPUs (AMD EPYC)."]}}